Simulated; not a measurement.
{"formula": "K2Li2PuSe4", "space_group": "C2/m", "property": "magnetic ordering temperature, exchange couplings and magnons", "method": {"name": "r²SCAN+rVV10 fit to collinear orders' energies, with a classical Monte Carlo", "program": "The DFT code and UppASD 6.0.2", "known_error": "Our tests had too few crystals with such spins to give its error."}, "notes": ["The couplings are from the energies of collinear orders, with the relaxed crystal held. 14 runs were made, in cells of up to 36 atoms. The k-meshes have 24 to 48 points.", "The Curie–Weiss temperature is much rougher than an ordering temperature, and can have the wrong sign where couplings compete.", "With the same couplings, quantum spins S would have mean-field and Curie–Weiss temperatures (S + 1)/S times as large as these classical ones.", "The remaining notes are on the crystal's structure and ground state.", "A partly filled 5f shell has several states in r²SCAN, and a calculation can end in one that is up to 0.1 eV per atom above the lowest, with another gap and another ranking of the magnetic orders.", "r²SCAN puts the filled 5f levels of plutonium too high and the empty ones too low, so the real gap may be much wider than r²SCAN's.", "With spin–orbit coupling a gap in r²SCAN+rVV10 is usually too narrow, so it needn't be nearer the real one than the gap without.", "r²SCAN+rVV10 can choose the wrong magnetic order, or give one to a crystal that really has none."], "caution": "Some of these results are doubtful; see the notes after them.", "values": {"neel_temperature_K": null}, "structure": {"cell": {"a": 15.191, "b": 4.217, "c": 7.668, "beta": 110.2}, "sites": [["K", "4i", 0.1381, 0, 0.5618], ["Li", "4i", 0.3165, 0, 0.007], ["Pu", "2a", 0, 0, 0], ["Se", "4i", 0.1971, 0, 0.1795], ["Se", "4i", 0.4837, 0, 0.2369]], "relaxed_in": "r²SCAN+rVV10", "starting_structure": "a calculated one from the Alexandria database"}, "ground_state": {"method": "r²SCAN+rVV10", "program": "dft", "energy_above_hull_meV_per_atom": 2, "magnetic_order": "antiferromagnetic"}, "notes_on_the_results": {"notes": ["The fit is too poor for any of the figures below to be given as a value. Such a misfit comes from couplings of more than two spins, from orbitals that are filled differently in different orders, or from longer couplings than could be fitted.", "They are fitted to E = −Σ J e·e over pairs of unit vectors, so a positive J favours parallel spins. There are 4 couplings, out to 8.4 Å, which take in those of longer bonds. Of the couplings, 3 are too small to tell from none, and taken as none. The fit misses the energies by 8.9 meV per spin, where those energies span 38 meV per spin. The spins are Pu 4.0 μB, by the orders' net moments. Spin–orbit coupling is left out, and the functional describes the f moments of Pu badly, so what follows may be far from the truth.", "The chief couplings in meV, each with the first atom's number of such neighbours: Pu–Pu −8.7 (2 at 8.43 Å).", "All of one atom's couplings add up to: Pu −17.3 meV.", "Cooled in UppASD, the model ends in a spiral or canted state, 17 meV per spin below this order. In that state the Pu–Pu pairs at 8.43 Å that are parallel in this order have a mean cosine of −1.00. The gain is under twice what the fit misses its own energies by, so it doesn't show which state is really lower.", "In a classical Monte Carlo (UppASD) it is disordered even at a twenty-fifth of the 63 K of mean field, so no ordering temperature or magnons are given. Its couplings of over a twentieth of the strongest join the spins only into chains. The Curie–Weiss temperature is −67 K for these classical spins.", "The remaining notes are on the crystal's structure and ground state.", "The ground state's moments on plutonium are the spins alone, without the orbital moments that spin–orbit coupling brings. The real moments on plutonium, and their order, may be quite different, or they may vanish."]}, "run_times": {"this_property": ["r²SCAN+rVV10 single point, 14 runs (spin-polarised): from 51 s (18 atoms, 40 k-points) to 44 min (36 atoms, 24 k-points) on 16 vCPUs, summing to 2.7 h.", "UppASD, classical Heisenberg Monte Carlo temperature scan with the model's ground state (2 spins and 2 couplings per cell, supercells of some thousands of spins): 28 s on 16 vCPUs (AMD EPYC).", "Together these used 43 vCPU-hours."]}}